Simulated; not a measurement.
{"formula": "Sm2(CN2)3", "space_group": "C2/m", "property": "large polarons", "method": {"name": "r²SCAN, by Fröhlich's model and Feynman's solution of it, from the band masses, the Born charges and the vibrations at Γ", "program": "our DFT code", "known_error": "In our tests on six simple semiconductors and halides, the electrons' coupling lay within 20% of the value that follows from measurements in five (listed by Devreese, arXiv:cond-mat/0004497) and was half of it in CuCl (whose measured phonon we took from memory), and holes, edges of d or f bands and compounds of Pb, Bi or Po weren't tested; none of those tests used our PAW files with 4f in the core."}, "notes": ["With 4f held in the core, the band edges are those of the other electrons, and the real crystal may have a 4f level between them.", "Masses are in electron masses, at the polar phonons' energy from each band edge, and α is the Fröhlich coupling. The model leaves out short-range forces, which can trap a carrier whatever its α.", "Here k is in the reciprocal vectors of the cell that is given.", "The remaining notes are on the crystal's structure and ground state.", "Sm is calculated as trivalent, with its 4f electrons held in the core, so their moment and levels are left out. Its PAW file is pslibrary's, regenerated with an added f projector that was set by agreement with VASP.", "Sm's empty 4f level may really lie below the conduction band, and narrow the gap.", "The gap in r²SCAN is usually too narrow, unless a real 4f level lies inside it."], "caution": "Some of these results are doubtful; see the notes after them.", "values": {"electron_frohlich_coupling": 2.71, "electron_polaron_binding_meV": 146, "electron_polaron_mass_m_e": 1.7, "hole_frohlich_coupling": 4.14, "hole_polaron_binding_meV": 227, "hole_polaron_mass_m_e": null, "mean_longitudinal_polar_phonon_meV": 54}, "structure": {"cell": {"a": 14.609, "b": 3.891, "c": 5.284, "beta": 96.07}, "sites": [["Sm", "4i", 0.1345, 0, 0.5722], ["C", "2a", 0, 0, 0], ["C", "4i", 0.3281, 0, 0.9048], ["N", "4i", 0.0114, 0, 0.2327], ["N", "4i", 0.3104, 0, 0.67], ["N", "4i", 0.3426, 0, 0.1345]], "relaxed_in": "r²SCAN", "starting_structure": "a calculated one from the Materials Project"}, "ground_state": {"method": "r²SCAN", "program": "our DFT code", "energy_above_hull_meV_per_atom": 0, "magnetic_order_without_4f_moments": "none"}, "notes_on_the_results": {"notes": ["ε∞ is 4.25 and ε₀ is 10.7, and 1/ε∞ − 1/ε₀, as a mean over directions, is 0.146. The longitudinal polar modes that screen most lie between 36 and 89 meV.", "Electrons, at a point near k = (1, 0.39, 0): the conductivity mass is 0.77, and α uses ⟨√m⟩² = 1.1. Summed over the polar modes, α is 2.71, and with a mean phonon of 52 meV the length √(ħ/2mω) is 8.2 Å. The polaron is bound by 146 meV, and its mass is 1.7. With the band's anisotropy, the coupling is taken to add to the polaron's mass as α = 3.53 would in a round band. By direction and band, the masses run from about 0.31 to 3.6 or more, so one mass stands for them only roughly.", "Holes, at the zone-boundary point k = (1, 0, 0): the conductivity mass is 1.7, and α uses ⟨√m⟩² = 2.6. Summed over the polar modes, α is 4.14, and with a mean phonon of 52 meV the length √(ħ/2mω) is 5.4 Å. The polaron is bound by 227 meV, and its mass is 10. With the band's anisotropy, the coupling is taken to add to the polaron's mass as α = 5.72 would in a round band. By direction and band, the masses run from about 0.65 to 10 or more, so one mass stands for them only roughly. The polaron's mass counts as no value, since at so strong a coupling it rises steeply with any error in α, and the carrier may trap itself.", "The remaining notes are on the crystal's structure and ground state.", "Learned potentials relaxed some other structures of this formula and put them higher, and DFT didn't calculate them, so one may still be lower."]}, "run_times": {"this_property": ["Our DFT code, r²SCAN DFPT Γ-point phonons, permittivity and Born charges with their ground state (11 atoms, 135 k-points, 240-point k-mesh for the field's response in a reduced basis, 1,280-point k-mesh for the sum of the electric susceptibility): 32 min on 4 vCPUs (Intel Xeon Platinum 8259CL).", "Our DFT code, r²SCAN single point with band energies (11 atoms, 72 k-points, bands at 197 k-points): 6 s on 16 vCPUs (AMD EPYC).", "Our DFT code, r²SCAN single point with band energies, 3 runs (11 atoms, 72 k-points): from 6 s (bands at 1 k-point) to 8 s (bands at 105 k-points) on 4 vCPUs (AMD EPYC), summing to 20 s.", "Together these used 2.2 vCPU-hours."]}}